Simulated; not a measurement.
{"formula": "Zn4SeS3", "space_group": "P-43m", "property": "point defect", "of": {"defect": "S on Se's site"}, "method": {"name": "DD-RSH-CAM supercell at one k-point, with the atoms relaxed from where r²SCAN left them after a search in PBEsol, and corrected for its size, with r²SCAN's changes of energy in a larger supercell of 96 atoms", "program": "VASP 6.6.1, with our DFT code for the band gap and the permittivities, and pydefect 0.10.1 for the correction", "known_error": "This sort of defect wasn't checked systematically, but donors' levels deeper than 0.1 eV were 0.4 eV from measured ones on average, and anion vacancies' 0.2 eV; those tests had no larger supercell and no relaxation in the hybrid."}, "notes": ["An electron that might trap itself beside it wasn't sought. Only the nearest neighbours are listed, so longer bonds may be left out.", "The remaining notes are on the crystal's structure and ground state.", "The gap in r²SCAN is typically 20 to 30% too narrow, by our tests."], "values": {"host_band_gap_eV": 3.74, "stable_charges": [0], "transition_levels": []}, "structure": {"cell": {"a": 5.459}, "sites": [["Zn", "4e", 0.2563, 0.2563, 0.2563], ["Se", "1a", 0, 0, 0], ["S", "3c", 0, 0.5, 0.5]], "relaxed_in": "r²SCAN", "starting_structure": "an ordered model of a disordered alloy, made by putting other elements into a structure from the Materials Project or the Crystallography Open Database and relaxing it with the learned potential PET-OMat"}, "ground_state": {"method": "r²SCAN", "program": "our DFT code", "energy_above_hull_meV_per_atom": 8, "magnetic_order": "none"}, "notes_on_the_results": {"notes": ["Charges from +2 to −2 were calculated, in a supercell of 48 atoms whose images lie 9.5 Å apart. There, at one mean-value k-point, away from Γ, VASP relaxed 16 defect structures with PBEsol, and then, with r²SCAN, the best at each charge that the defect held. A relaxation stops, often at its first step in the second functional, once it is predicted to gain under 4 meV more in the first or 8 meV in the second, and that gain is counted. One that runs out of steps may have up to 50 meV left. The size correction (after Kumagai and Oba) uses a static permittivity of 8.8.", "VASP then relaxed the perfect cell and four of the defect's structures in DD-RSH-CAM, on the same lattice. The perfect cell's atoms moved by up to 0.03 Å, which gained 0.01 eV, and the defect's structures were given the same moves beforehand. The valence-band top is the perfect cell's highest level, moved by r²SCAN's step from its k-point to the true top. The gap of 3.74 eV is DD-RSH-CAM's by our DFT code on r²SCAN's structure, plus the 0.05 eV by which relaxing widened it at the cell's k-point. DD-RSH-CAM's share of exact exchange falls from 100% at short range to 18% at long range, which is the inverse of the crystal's electronic permittivity, and is half way between at 0.4 Å.", "With r²SCAN, VASP also relaxed the states that are stable or nearly so in a larger supercell, of 96 atoms whose images lie 13.4 Å apart, and corrected them likewise. That changed their energies by 0.00 eV at 0. DD-RSH-CAM wasn't run in that cell, and its energies at those charges are given the same changes.", "The defect is neutral at every Fermi level, with no level found in the gap. No positive state was found to be stable in the gap (though the crossing (+2/0) lies only 0.10 eV inside the valence band). No negative state was found to be stable in the gap (though the crossing (0/−2) lies only 0.47 eV inside the conduction band).", "Counting from the valence-band top, the study from r²SCAN's energies, in HSE06's gap of 3.0 eV, has no level in the gap.", "At a charge of 0, it has 4 Zn at 2.34 Å, where Se had 4 Zn at 2.42 Å.", "At a charge of +2 it can rearrange, but the best such structure that was found misses being stable by 0.21 eV where it comes nearest: it has 4 Zn at 2.23 to 2.34 Å, where Se had 4 Zn at 2.42 Å, and 2 S atoms have moved 0.9 Å off their sites.", "The defect's own relaxation in DD-RSH-CAM gained 0.05 eV at +2, 0.01 eV at 0, 0.05 eV at −1 and 0.06 eV at −2."]}, "run_times": {"this_property": ["Our DFT code, r²SCAN DFPT permittivity and Born charges with their ground state (8 atoms, 5×5×5 k-mesh, 5×5×5 k-mesh for the density and further k-points of its own for the field's response): 14 s on 4 vCPUs (AMD EPYC).", "Our DFT code, RPA@r²SCAN dielectric matrix at one q-point with its ground state (8 atoms, 4 k-points, 679 empty bands, 150 eV screening cutoff): 8 s on 16 vCPUs (AMD EPYC).", "Our DFT code, DD-RSH-CAM single point (8 atoms, 54 k-points): 15 s on 16 vCPUs (AMD EPYC).", "Our DFT code, DD-RSH-CAM's screened stand-in single point with band energies (8 atoms, 54 k-points, bands at 1 k-point): 21 s on 16 vCPUs (AMD EPYC).", "Our DFT code, r²SCAN single point (8 atoms, 54 k-points): 4 s on 4 vCPUs (AMD EPYC).", "Our DFT code, HSE06 single point with band energies (8 atoms, 54 k-points, bands at 1 k-point): 17 s on 16 vCPUs (AMD EPYC).", "Our DFT code, r²SCAN single point with band energies (8 atoms, 108 k-points, bands at 4 k-points): 7 s on 4 vCPUs (AMD EPYC).", "Our DFT code, r²SCAN DFPT Γ-point phonons, permittivity and Born charges with their ground state (8 atoms, 5×5×5 k-mesh, 5×5×5 k-mesh for the density and further k-points of its own for the field's response): 19 s on 16 vCPUs (AMD EPYC).", "pydefect, finite-size charge corrections, 20 runs: 2 to 4 s each on 4 vCPUs, summing to 47 s.", "Its runs, timed or not, include those on the perfect crystal, and the semilocal search for the defect's structures."]}}